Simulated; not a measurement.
{"guest": "Br", "face": "θ-CuAl₂(001)", "about": "Br in place of Al, from the face inwards. That bears on whether it gathers at the face of a growing film of CuAl2, or is buried in it. The face was cut from the crystal with a = 6.04, c = 4.87 Å, with Al outermost.", "method": "Plane-wave PAW DFT in VASP 6.6.1, with its usual datasets at 450 eV. rev-vdW-DF2 made the structures, from the proposals of the learned potential PET-MAD. RPBE, BEEF-vdW and r²SCAN+rVV10 are single points on those, with all lengths scaled to each one's own lattice. The face is an ideal one, in a small cell with no other defect, and energies are electronic unless they say otherwise. The slab is Al48Cu20, 11.9 Å thick with its lowest 24 atoms held, in a cell of 0.73 nm² by 25.7 Å. Its k-mesh is 3×3 for structures and 4×4 shifted for energies, which are extrapolated from a Gaussian smearing of 0.2 eV, and have a dipole correction. The slab's runs have no spin, and each state was tested for a magnet from one start in rev-vdW-DF2. Against rev-vdW-DF2's, lengths are +1.1% in RPBE, +0.4% in BEEF-vdW, -1.1% in r²SCAN+rVV10. The guest is counted from HBr less ½ H2, in the gas, and the atom that it replaces from solid Al, which needn't be in equilibrium with this compound.", "search": "One Al atom was replaced in each of 3 of its planes. At each site, PET-MAD relaxed 32 starts up to 1.5 Å off the site, and DFT the lowest one or two that stayed within 2.4 Å of it and left the other atoms on theirs. Any structure in which whole planes of the film had slid was set aside, even if lower, since these values are for the unfaulted film. The guest may be lower between the atoms, on top of the face, or where a neighbour has filled the site, none of which is sought here, and nor is any barrier.", "known_errors": ["Our check against measurements, mostly quoted ones, had only lone atoms in pure metals, with no halogen and only two on a lattice site. It added the interstitials' zero-point energies. For the deepest H's energy against the enthalpy of solution in the bulk, in 14 cases (H), rev-vdW-DF2 was off by a mean 0.11 eV (24% of their mean size), and by 21% in the changes between them, which met our mark. The first figure is 42% in RPBE, 52% in BEEF-vdW and 23% in r²SCAN+rVV10. For the face's state against the deepest, beside the enthalpy of segregation, in 15 cases (C, S, Si and H), rev-vdW-DF2 was off by a mean 0.29 eV (23% of their mean size), and by 56% in the changes between them, which missed our mark. The first figure is 25% in RPBE, 25% in BEEF-vdW and 30% in r²SCAN+rVV10. Those on a lattice site were off by 0.70 eV (50%) and 0.75 eV (79%), against measurements that we had marked beforehand as weak.", "In random samples, the differences between a case's states and tops moved by a mean 0.01 eV (1% of their mean size) and at most 0.10 eV, in 174 cases, with two more k-points each way in rev-vdW-DF2. Lone atoms' formation energies then moved by a mean 0.01 eV (1% of their mean size) and at most 0.14 eV, in 171 cases. The Bader charges' grid wasn't tested.", "Our DFT code, a second code with its own datasets, differed on the energies between states and tops by a mean 0.02 eV (1% of their mean size) and at most 0.14 eV, in 122 cases, and in r²SCAN+rVV10 by a mean 0.02 eV (1% of their mean size) and at most 0.15 eV, in 122 cases. It didn't repeat the formation energies.", "On lattice sites, a larger slab moved those differences in rev-vdW-DF2 by a mean 0.11 eV (13% of their mean size) and at most 0.53 eV, in 18 cases, and the formation energies by a mean 0.09 eV (5% of their mean size) and at most 0.59 eV, in 20 cases.", "Between the atoms, a larger slab moved those differences in rev-vdW-DF2 by a mean 0.08 eV (4% of their mean size) and at most 0.37 eV, in 9 cases, and the formation energies by a mean 0.05 eV (4% of their mean size) and at most 0.20 eV, in 9 cases.", "With three times the starts, on the same potential, 1 of 119 states and 1 of 15 tops were new or over 0.05 eV lower."], "sites": [{"site_under_the_outermost_atoms_Å": 0.0, "outcome": "No minimum was found with the guest on that site. DFT's starts ended 2 with the guest over 2.4 Å from the site."}, {"site_under_the_outermost_atoms_Å": 2.3, "the_guest_lies": "beside or over the vacancy, rather than in it", "formation_energy_eV": {"rev-vdW-DF2": 2.1, "RPBE": 2.77, "BEEF-vdW": 2.46, "r²SCAN+rVV10": 2.67, "range": "0.67 eV, 27% of their mean size", "signs": "agree"}, "energy_over_that_at_4.7_Å_eV": {"rev-vdW-DF2": 0.3, "RPBE": 0.32, "BEEF-vdW": 0.34, "r²SCAN+rVV10": 0.25, "range": "0.09 eV, 30% of their mean size", "signs": "agree"}, "in_rev-vdW-DF2": {"move_off_the_site_Å": 0.82, "height_over_the_clean_face's_outermost_atoms_Å": -2.94, "nearest_neighbours_Å": {"Al": [2.65, 2.65, 2.68, 2.97, 3.19, 3.19], "Cu": [2.7, 2.7]}, "bader_charge_e": -0.89, "largest_move_of_a_film_atom_Å": 0.43, "it_and_its_neighbours_Å": "Br 0.00 0.00 -2.94; Al 0.85 1.79 -4.70; Al 0.85 -1.79 -4.71; Al 2.54 0.00 -2.09; Cu -1.37 2.28 -3.37; Cu -1.37 -2.29 -3.38; Al -2.30 0.00 -4.82; Al 0.86 2.95 -2.08; Al 0.86 -2.95 -2.09"}}, {"site_under_the_outermost_atoms_Å": 4.7, "the_guest_lies": "in the site", "formation_energy_eV": {"rev-vdW-DF2": 1.8, "RPBE": 2.45, "BEEF-vdW": 2.12, "r²SCAN+rVV10": 2.43, "range": "0.65 eV, 30% of their mean size", "signs": "agree"}, "in_rev-vdW-DF2": {"move_off_the_site_Å": 0.29, "height_over_the_clean_face's_outermost_atoms_Å": -4.54, "nearest_neighbours_Å": {"Al": [2.67, 3.02, 3.03, 3.11, 3.14, 3.15, 3.16, 3.16, 3.23], "Cu": [2.75, 2.76, 2.78, 2.78]}, "bader_charge_e": -0.73, "largest_move_of_a_film_atom_Å": 0.28, "it_and_its_neighbours_Å": "Br 0.00 0.00 -4.54; Al -2.66 0.00 -4.62; Cu 1.13 2.22 -3.38; Cu 1.13 -2.23 -3.38; Cu 1.06 2.20 -5.87; Cu 1.06 -2.20 -5.87; Al -1.08 -1.41 -2.09; Al -1.08 1.41 -2.08; Al 2.02 0.00 -2.17; Al -1.10 2.95 -4.62; Al -1.10 -2.95 -4.62; Al -1.12 1.39 -7.15; Al -1.12 -1.39 -7.15; Al 1.88 0.00 -7.16"}}], "doubts": ["Some of these results are doubtful; see the notes after them."], "notes_on_the_results": {"doubts": ["The state at 2.3 Å isn't the lowest that was found. A structure with one of the film's atoms moved by over 1.5 Å lies 3.51 eV lower, in rev-vdW-DF2 on the structures' mesh, and such structures weren't sought for themselves."]}, "run_times": ["a search with the learned potential PET-MAD, 4 runs (68 atoms): 57 to 253 s each on 16 vCPUs (AMD EPYC, Intel Xeon).", "rev-vdW-DF2 single point on a slab in our DFT code, 3 runs (68 atoms): 45 to 111 s each on 16 vCPUs (AMD EPYC, Intel Xeon).", "r²SCAN+rVV10 single point on a slab in our DFT code, 3 runs (68 atoms): 107 to 229 s each on 16 vCPUs (AMD EPYC, Intel Xeon)."]}